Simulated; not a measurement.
{"step": "SiCl2N(C(CH3)(NCH3))(CH3)* → Me-amd* + SiCl2*", "abbreviations": {"Me-amd": "N,N'-dimethylacetamidinate, C4H9N2"}, "face": "δ-Ni₂Si(100)", "about": "Part of a network of reactions for the thermal atomic layer deposition of Ni2Si on itself. The slab was cut from the crystal at rev-vdW-DF2's lattice (a = 5.016, b = 3.715, c = 7.040 Å), and is 6.9 Å thick, with its lowest 44% of atoms held and Ni outermost. In rev-vdW-DF2 it had the lowest surface energy, by only 1 to 3%, of 57 endings of 9 low-index faces that aren't polar, each in its smallest cell, at chemical potentials midway between those of the film's equilibria with its two neighbouring solids. In rev-vdW-DF2's tests of this slab with Cl, CO and an adatom, a finer k-mesh than the energies' moved an energy of adsorption by up to 0.007 eV (0.5%), a wider cell (where the site was the same) by 0.009 eV (0.7%), and more held layers by 0.07 eV (5.0%), where the percentages are of those energies' mean size. The film is taken to be this form of the crystal, though it may grow in another, or be amorphous.", "method": "Plane-wave PAW DFT in our DFT code. rev-vdW-DF2 made the structures and vibrations, from starts that learned potentials proposed, and r²SCAN+rVV10, optB88-vdW and RPBE are single points on those structures. optB88-vdW is close kin to rev-vdW-DF2, so their agreement shows little, and RPBE has no dispersion, so it binds large fragments too weakly. A star marks what is adsorbed. Each fragment is alone in its cell on a clean face, where a film that grows is crowded and rough. Energies are electronic, with no zero-point energy unless they say so. The slab is Ni48Si24, with its lowest 32 atoms held, in a cell of 1.05 nm² by 25 Å, with a dipole correction. Its k-mesh is 2×2 shifted for structures and 3×3 for energies, which are extrapolated from a Gaussian smearing of 0.2 eV. Each energy had a search for lower electronic states. rev-vdW-DF2's also tested for a magnet, and the other methods have spin only where it found one. Wavenumbers are with the slab held still, so by the reduced mass the stretch of a bond to one of its atoms is too low, by up to about half where that atom is much the lighter. Reactants and products are each at their lowest found, and apart, from runs that aren't among those timed here. Atoms count as bonded within 1.22 times the sum of their covalent radii plus 0.1 Å, and hollows of different stacking aren't told apart.", "search": "The learned potential PET-MAD began 18 scans and 40 guesses with the bonds half made, and refined the lowest, which it also tried at 24 other places. Another learned potential climbed from 32 copies of the lowest tops. DFT tried 2 of the lowest paths, and a lower one may exist. Moves between sites and conformers are taken to be faster than the step. One calculator jumped between all these structures, which is the likely cause of any warning on its trajectory's energy.", "known_errors": ["Against 15 barriers of small molecules on Ru, Rh, Ir and NiAl, derived from measurements (three are those of functionals that match molecular beams, one of them RPBE), the mean absolute error was 0.41 eV (46% of the mean size) in rev-vdW-DF2, 0.50 (55%) in r²SCAN+rVV10, 0.35 (39%) in optB88-vdW and 0.16 (18%) in RPBE. On average rev-vdW-DF2 put the 7 from the gas 0.56 eV (77%) too low, the 5 splittings on the surface 0.29 eV (31%) too low and the 3 recombinations 0.28 eV (22%) too high. In rev-vdW-DF2, 29 differences between them of over 0.2 eV (0.87 on average) were 58% off, and 86% had the right sign. So rev-vdW-DF2 missed our pass mark (0.2 eV and 25%, with differences under 50% off and 85% right in sign). RPBE met it. Trends between faces are barely tested. No measured case had a halogen, a precursor or a large ligand, or was on Mo or a silicide.", "A random 162 steps were searched again on PET-MAD alone, about three times as hard and from another seed. In rev-vdW-DF2 its top was over 0.1 eV lower (about 14% of a typical barrier) in 24, and that much higher in 11. Only 10 of the lower ones were converged saddles that lead to the products, and those were at most 0.5 eV lower.", "As a test of the program alone, VASP made r²SCAN+rVV10 single points on the same structures for 1099 steps of smaller fragments without spin. Its barriers differed from our DFT code's by a mean 0.004 eV (0.6% of their mean size), and by at most 0.03."], "outcome": "The top is a saddle that was converged on DFT's forces, with a negative curvature along its mode. DFT relaxations from its two sides gave the structures before and after it. Those could stop at 0.05 eV/Å, so either may be a shelf and no true minimum.", "top_above_the_reactants_eV": {"rev-vdW-DF2": 0.33, "r²SCAN+rVV10": 0.33, "optB88-vdW": 0.41, "RPBE": 0.48, "range": "0.15 eV, 39% of their mean size (0.08 eV without RPBE)"}, "reaction_energy_eV": {"rev-vdW-DF2": 0.14, "r²SCAN+rVV10": 0.07, "optB88-vdW": 0.26, "RPBE": 0.13, "range": "0.19 eV, 127% of their mean size (0.19 eV without RPBE)", "signs": "agree"}, "rates": {"about": "By transition-state theory, at kT/h over the highest in free energy of the top and the two sides, with no tunnelling, diffusion or count of equivalent paths. Where two fragments meet, a constant is per site, and is to be multiplied by both coverages. The adsorbate's atoms vibrate harmonically on a rigid slab, with imaginary modes and those under 50 cm⁻¹ raised to that, which understates the entropy of what is loosely bound.", "°C": [200, 300, 400], "forward": {"rev-vdW-DF2_zero_point_change_to_the_top_eV": -0.01, "rev-vdW-DF2_prefactor_over_the_top_at_300_°C_per_s": "1.6e+12", "log10_rate_constant_per_s": {"rev-vdW-DF2": [8.9, 9.5, 9.9], "r²SCAN+rVV10": [8.8, 9.4, 9.8], "optB88-vdW": [8.0, 8.7, 9.3], "RPBE": [7.2, 8.1, 8.7], "range": [1.7, 1.4, 1.2], "range_without_RPBE": [0.9, 0.8, 0.6]}}, "backward": {"rev-vdW-DF2_zero_point_change_to_the_top_eV": 0.0, "rev-vdW-DF2_prefactor_over_the_top_at_300_°C_per_s": "7.6e+11", "log10_rate_constant_per_s": {"rev-vdW-DF2": [9.9, 10.2, 10.5], "r²SCAN+rVV10": [9.0, 9.5, 9.9], "optB88-vdW": [10.2, 10.5, 10.7], "RPBE": [8.1, 8.8, 9.2], "range": [2.1, 1.7, 1.5], "range_without_RPBE": [1.2, 1.0, 0.8]}}}, "in_rev-vdW-DF2": {"apart": {"SiCl2N(C(CH3)(NCH3))(CH3)*": "N to 1 Ni; Si to 2 Ni and 1 Si; Cl to 1 Ni", "Me-amd*": "N to 1 Ni; N to 1 Si", "SiCl2*": "Si to 3 Ni; Cl to 1 Ni"}, "along_the_path": {"before": {"eV_against_the_top_on_the_structures_mesh": -0.1, "parting_N11–Si16_Å": 1.9, "bonded": "N to 1 Ni (×2); Si to 3 Ni; Cl to 1 Ni"}, "top": {"eV_against_the_top_on_the_structures_mesh": 0.0, "parting_N11–Si16_Å": 2.33, "bonded": "N to 1 Ni (×2); Si to 3 Ni; Cl to 1 Ni"}, "after": {"eV_against_the_top_on_the_structures_mesh": -0.08, "parting_N11–Si16_Å": 2.92, "bonded": "N to 1 Ni (×2); Si to 3 Ni and 1 Si; Cl to 1 Ni"}}, "at_the_top": {"bonds_to_the_slab_Å": {"N5–Ni(s)": [1.95], "N11–Ni(s)": [1.94], "Si16–Ni(s)": [2.19, 2.27, 2.5], "Cl18–Ni(s)": [2.37]}, "own_bonds_Å": {"C1–N5": 1.46, "N5–C6": 1.32, "C6–C7": 1.51, "C6–N11": 1.36, "N11–C12": 1.47, "N11–Si16": 2.33, "Si16–Cl17": 2.09, "Si16–Cl18": 2.22}, "bader_charge_e": -0.13, "bader_charges_e": {"C1": 0.32, "N5": -1.1, "C6": 1.01, "C7": 0.02, "N11": -1.13, "C12": 0.33, "Si16": 1.62, "Cl17": -0.74, "Cl18": -0.64}, "work_function_eV": {"clean": 4.95, "with_it": 4.04}, "d_band_centre_of_the_bonded_atoms_when_clean_eV": -1.55, "largest_move_of_a_slab_atom_Å": 0.51, "wavenumbers_cm-1": "101i 51 71 81 96 104 114 121 146 157 162 167 217 223 234 254 283 326 369 384 431 505 525 553 624 809 953 1001 1020 1081 1083 1104 1123 1140 1323 1353 1375 1402 1409 1426 1427 1439 1447 1466 1517 2903 2908 2948 2975 2976 2996 3015 3042 3074", "structure_Å": "C1 0.00 0.00 2.31; H2 -0.27 0.79 1.59; H3 -0.53 0.21 3.25; H4 1.09 0.07 2.48; N5 -0.37 -1.29 1.73; C6 -0.80 -2.25 2.53; C7 -0.55 -2.23 4.02; H8 0.14 -1.44 4.31; H9 -1.50 -2.09 4.57; H10 -0.12 -3.19 4.34; N11 -1.52 -3.30 2.02; C12 -1.55 -4.56 2.77; H13 -0.54 -5.00 2.82; H14 -1.96 -4.44 3.78; H15 -2.19 -5.27 2.23; Si16 -3.59 -2.70 1.16; Cl17 -4.72 -3.93 2.42; Cl18 -3.69 -0.82 2.34; Ni(s) -0.07 -1.51 -0.18; Ni(s) -1.81 -3.40 0.10; Ni(s) -3.76 -2.82 -1.33; Ni(s) -4.40 -0.87 0.07"}}, "run_times": ["a search for a fragment's poses with the learned potential PET-MAD (90 atoms): 844 s on 16 vCPUs (Intel Xeon).", "a search for a step's saddles with the learned potential PET-MAD (90 atoms): 780 s on 16 vCPUs (AMD EPYC).", "rev-vdW-DF2 search for a saddle and its ends in our DFT code, with the learned potential PET-MAD choosing the steps (90 atoms): 586 s on 16 vCPUs (AMD EPYC).", "rev-vdW-DF2 relaxation of a slab in our DFT code (72 atoms): 23 s on 16 vCPUs (AMD EPYC).", "rev-vdW-DF2 single point on a slab in our DFT code, with a search for lower electronic states, 3 runs (72 to 90 atoms): 17 to 306 s each on 16 vCPUs (AMD EPYC).", "r²SCAN+rVV10 single point on a slab in our DFT code, with a search for lower electronic states, 2 runs (72 to 90 atoms): 100 to 140 s each on 16 vCPUs (AMD EPYC).", "optB88-vdW single point on a slab in our DFT code, with a search for lower electronic states, 2 runs (72 to 90 atoms): 37 to 60 s each on 16 vCPUs (AMD EPYC).", "RPBE single point on a slab in our DFT code, with a search for lower electronic states, 2 runs (72 to 90 atoms): 30 to 35 s each on 16 vCPUs (AMD EPYC).", "searches for saddles and their ends with a learned potential, and not DFT (90 atoms): 22 s on one shared H100.", "rev-vdW-DF2 force constants of an adsorbate by finite differences in our DFT code, 3 runs (90 atoms): 594 to 1,681 s each on 16 vCPUs (AMD EPYC, Intel Xeon)."]}